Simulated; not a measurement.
{"formula": "CsBaAsSe4", "space_group": "P2_1/m", "property": "refractive index and optical absorption", "method": {"name": "r²SCAN+rVV10 by independent particles, moved to HSE06's gap, without excitons, local fields, phonons or spin–orbit coupling", "program": "dft", "known_error": "In our tests on 54 crystals with direct gaps over 1.2 eV, it missed the refractive index measured below the gap by 3% on average, while Abbe numbers were about a quarter too high, and absorption near the edge was often only half the measured."}, "notes": ["Local fields, which are strong in a molecule or a molecular ion, would lower the index most along its bonds, and can halve the birefringence.", "The onsets share the error of HSE06's gap. In our tests on 150 semiconductors to which it gave 1 to 4 eV, HSE06 missed the measured gap by 0.3 eV on average, and was up to about 1 eV too narrow in ionic ones.", "Coordinates of k are in the reciprocal axes of the conventional cell.", "The remaining notes are on the crystal's structure and ground state.", "The gap in r²SCAN+rVV10 is typically 20 to 30% too narrow, by our tests."], "caution": "Some of these results are doubtful; see the notes after them.", "values": {"refractive_index_at_long_wavelengths": 2.29, "electronic_permittivity": 5.23, "refractive_index_at_589_nm": 2.53, "refractive_index_at_589_nm_by_polarisation": {"at 50° from c": 2.37, "at 30° from a": 2.49, "along b": 2.75}, "birefringence_at_long_wavelengths": 0.148, "birefringence_at_589_nm": 0.382, "abbe_number": null, "onset_of_direct_absorption_at_1_per_μm_eV": 1.98, "onset_above_band_gap_eV": 0.19, "onset_of_direct_absorption_at_10_per_μm_eV": 2.77, "direct_absorption_at_589_nm_per_μm": 4.5, "efficiency_of_an_ideal_solar_cell_0.5_μm_thick_by_direct_absorption_percent": 22.0}, "structure": {"cell": {"a": 6.868, "b": 7.229, "c": 10.091, "beta": 109.93}, "sites": [["Cs", "2e", 0.1868, 0.25, 0.4128], ["Ba", "2e", 0.2828, 0.25, 0.9646], ["As", "2e", 0.6728, 0.25, 0.791], ["Se", "2e", 0.841, 0.25, 0.0364], ["Se", "2e", 0.8972, 0.25, 0.6668], ["Se", "4f", 0.4627, 0.5093, 0.7439]], "relaxed_in": "r²SCAN+rVV10", "starting_structure": "a calculated one from the Alexandria database"}, "ground_state": {"method": "r²SCAN+rVV10", "program": "dft", "energy_above_hull_meV_per_atom": 0, "magnetic_order": "none"}, "notes_on_the_results": {"notes": ["Every transition is moved up by 0.63 eV, which makes the least direct gap 1.79 eV, as in HSE06. That is also its band gap.", "The transition across r²SCAN+rVV10's least direct gap, at the zone-boundary point k = (0.5, 0, 0), is weak: its Kane energy 2|p|²/m is 0.06 eV, as a mean over polarisations. The first transition at that point whose mean Kane energy is 1 eV or more lies 1.50 eV higher.", "Some polarisation reaches 1 per μm at 1.90 eV, and at 2.48 eV all of them do, a spread of 0.59 eV. The first polarisation lies along b and the last at 32° from a, 90° apart.", "Up to 9 eV, the mean ε₂, smoothed by 0.1 eV, has peaks of 2.1 at 3.3 eV, 8.9 at 6.7 eV and 5.6 at 8.0 eV.", "Light of 589 nm lies above the direct gap, so the index there is the real part of a complex one, which we haven't tested and which can change fast with the wavelength. The mean index rises by 0.1233 from 656 to 486 nm, for an Abbe number of 12.4, which doesn't count, since the crystal absorbs at or near those wavelengths.", "Sunlight (AM1.5G) offers 19.9 mA/cm² above the band gap of 1.79 eV, of which a film 500 nm thick on a mirror, with no reflection at its front, absorbs 16.1. With only the radiative loss of a perfect absorber with that gap, a film's efficiency would be 22.0%."]}, "run_times": {"this_property": ["HSE06 single point with band energies (14 atoms, 36 k-points, bands at 4 k-points): 83 s on 32 vCPUs (Intel Xeon).", "r²SCAN+rVV10 single point with independent-particle optics (14 atoms, 36 k-points, 189 bands, k·p interpolation between the k-points): 3.0 min on 4 vCPUs (Intel Xeon).", "r²SCAN+rVV10 single point with independent-particle optics (14 atoms, 36 k-points, 1 k-point for the optics, 34 empty bands): 85 s on 4 vCPUs (Intel Xeon).", "Together these used 62 vCPU-minutes."]}}